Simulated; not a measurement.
{"formula": "U3Ta2NbC6", "space_group": "C2/m", "property": "orbital make-up of the electronic states", "method": {"name": "r²SCAN, with Löwdin's projections of the states", "program": "our DFT code", "known_error": "In our tests on 61 crystals, our DFT code and VASP agreed within 0.05 eV on a centre and 1 point on a share nine times in ten, but another choice of orbitals often changes a share by 10 to 60% of itself, and typically moves a centre by 0.1 eV, or by 0.3 for an early metal's d and 0.7 for a metal's p."}, "notes": ["Our DFT code projects the states on free atoms' orbitals, made orthogonal by Löwdin's method, and our own script averages over energy, so counts and shares are approximate.", "A shell's centre is the mean energy of the middle 80% of its filled states, over all its element's atoms, and its marks are the means around their 10% and 90% points. Its count includes its share of the bonds, so a formally empty shell has one too.", "Energies are from the Fermi level, and states are counted down to −12 eV, or −17 for U 6d, Ta 5d, Nb 4d and C 2p. A shell may have gaps between its marks, so its centre is a mean and needn't be a level. Weight in a distant band can pull a mark far out, and the centre too.", "In reality the 5f states of U are much changed by spin–orbit coupling and by correlation, which are left out, so their figures are only a rough guide.", "Densities of states are of both spins, and are converged to about 5%, except beside narrow peaks and in dips. Those at the Fermi level are averaged over about 0.1 eV, so beside a steep edge they take in its tail.", "The rest of the states lies in shells that aren't named, such as most elements' outer s, or in no orbital, as between the atoms. Most metals' empty p shells aren't projected on, so their neighbours' counts and shares take in part of that weight.", "The d shell of U is wide enough to take in part of the neighbours' states, so its weight in the filled states and at the Fermi level can be too high.", "These states are calculated without spin–orbit coupling, which would split Ta 5d.", "The remaining notes are on the crystal's structure and ground state.", "A partly filled 5f shell has several states in r²SCAN, and a calculation can end in one that is up to 0.1 eV per atom above the lowest, with another gap and another ranking of the magnetic orders. In our tests, r²SCAN's volumes for metals with moments on uranium ran from 4% too small to 7% too large. In our tests against measurement, r²SCAN bound uranium's carbides too weakly, by 0.05 to 0.3 eV per atom, and most where they have least carbon.", "DFT can miss strong correlation in the 5f bands of uranium, so the real states at the Fermi level may be quite different.", "r²SCAN can give a metal moments that are too large, or that the real one lacks, and can choose the wrong order."], "caution": "The crystal's structure or ground state is in some doubt; see the notes after the results.", "values": {"filled_shells": {"U 6d": {"electrons_per_atom": 2.6, "centre_eV": null, "lower_mark_eV": null, "upper_mark_eV": -1.2}, "U 5f": {"electrons_per_atom": 2.8, "centre_eV": -1.21, "lower_mark_eV": -3.8, "upper_mark_eV": -0.2}, "Ta 5d": {"electrons_per_atom": 3.5, "centre_eV": null, "lower_mark_eV": null, "upper_mark_eV": -1.3}, "Nb 4d": {"electrons_per_atom": 3.7, "centre_eV": null, "lower_mark_eV": null, "upper_mark_eV": -1.1}, "C 2p": {"electrons_per_atom": 3.1, "centre_eV": -3.32, "lower_mark_eV": -5.3, "upper_mark_eV": -1.7}}, "states_at_the_fermi_level_per_eV_per_atom": 0.7, "mean_states_per_eV_per_atom_in_ranges_from_the_fermi_level": {"−1.5 to 0 eV": 0.5, "−0.3 to 0 eV": 0.52, "0 to 0.3 eV": 0.74, "0 to 1.5 eV": 1.09}, "shares_at_the_fermi_level_percent": {"U 5f": 74, "U 6d": 8, "Ta 5d": 6, "Nb 4d": 4, "C 2p": 4, "the rest": 3}, "states_at_the_fermi_level_per_eV_per_atom_of_its_element": {"U 6d": 0.22, "U 5f": 2.09, "Ta 5d": 0.26, "Nb 4d": 0.37, "C 2p": 0.061}}, "structure": {"cell": {"a": 5.63, "b": 9.75, "c": 5.972, "beta": 108.32}, "sites": [["U", "2a", 0, 0, 0], ["U", "4g", 0, 0.3341, 0], ["Ta", "4h", 0, 0.1668, 0.5], ["Nb", "2d", 0, 0.5, 0.5], ["C", "4i", 0.2381, 0, 0.7219], ["C", "8j", 0.2422, 0.332, 0.7227]], "relaxed_in": "r²SCAN", "starting_structure": "a calculated one from the Alexandria database"}, "ground_state": {"method": "r²SCAN", "program": "our DFT code", "energy_above_hull_meV_per_atom": 0, "magnetic_order": "antiferromagnetic"}, "notes_on_the_results": {"notes": ["Part of U 6d lies far down, among the s bands, which pull its lower mark down to −11.0 eV, and can pull its centre too, which comes out at −4.35 eV, so neither is given as a value.", "Part of Ta 5d lies far down, among the s bands, which pull its lower mark down to −9.6 eV, and can pull its centre too, which comes out at −3.88 eV, so neither is given as a value.", "Part of Nb 4d lies far down, among the s bands, which pull its lower mark down to −9.0 eV, and can pull its centre too, which comes out at −3.60 eV, so neither is given as a value.", "Within 1.5 eV of the Fermi level the density of states, per eV and atom and averaged over about 0.1 eV, is highest (2.03) at +1.25 eV. Within 1.5 eV of the Fermi level it is lowest (0.21) at the lower end of that range.", "The remaining notes are on the crystal's structure and ground state.", "The ground state's moments on uranium are the spins alone, without the orbital moments that spin–orbit coupling brings. The real moments on uranium, and their order, may be quite different, and in many such metals they vanish."]}, "run_times": {"this_property": ["Our DFT code, r²SCAN single point with density of states (24 atoms, 192 k-points, 1,176-point k-mesh for the density of states, spin-polarised): 6.9 min on 16 vCPUs (Intel Xeon)."]}}